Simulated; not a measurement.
{"title": "Diffusion of Fe through RhAl, by Al vacancies", "series": ["Fe in intermetallic compounds, on a host atom's site", "Guests in RhAl, on the Al site"], "method": "Plane-wave PAW DFT in our DFT code, in a neutral periodic cell of the ideal crystal, of fixed size, at 0 K, with no zero-point energy or spin–orbit coupling. The learned potential PET-OMat-S 1.0 proposed starting structures, and gives none of the values. r²SCAN relaxed them with quicker settings: a 2×2×2 k-mesh, a smearing of 0.2 eV, coarser grids, larger cores for a host's late metals, and plane waves that fade out around 390 eV. r²SCAN's energies are single points at those structures, on a 8×8×8 mesh (interpolated from a coarser one) with that cutoff at 510 eV and a search for lower electronic and magnetic states, and are extrapolated from a smearing of 0.1 eV to none. PBEsol, RPBE and optB86b-vdW gave single points on the coarse mesh, with spin only where r²SCAN has moments and with those structures stretched to each one's own lattice, and take r²SCAN's correction for the mesh.", "search": "The potential found 14 forms and tried 55 paths between them. r²SCAN then made 17 relaxations, screened the saddles that could matter by single points, and made 4 climbing-image elastic bands, from bent starts. No saddle's vibrations were calculated. The search allows one vacancy, within 5.4 Å of the guest, and at most one host atom on a wrong site, so it leaves out clusters of vacancies. This is diffusion through the perfect lattice, while in a real film grain boundaries are often much faster.", "definitions": "The migration barrier is the highest saddle of the lowest path found on which the guest can travel without end, over the defect's lowest form. The pair has to travel as a whole, so the vacancy must also get round the guest, or leave it and come back. A binding energy is positive where the two attract. The activation energies are the highest saddle over the lone guest on its site, with and without the cost of making the vacancy, and hold at low temperature while few guests are paired. But where a vacancy costs less than the binding energy, most guests on these sites are paired in equilibrium, so the one with equilibrium vacancies counts from the pair, and equals the migration barrier. Clusters aren't allowed for. A guest that prefers another sort of site has to pay that difference too. A removed host atom goes to a reservoir at either of two limits. Each is where the host meets that pure element (face-centred cubic Rh; face-centred cubic Al) or, if that comes first, where the other element's vacancies cost nothing. Each method has its own limits, which are named as in r²SCAN. These are outer bounds, which ignore antisites, the host's other compounds and any that the guest would form. A relaxation volume is by how much the defect would swell a free crystal, and directions are on the conventional cell's three axes.", "known_errors": "Against measurements, the main method's activation energies with equilibrium vacancies, taken at a pure element's chemical potential or midway between the two and not at these records' narrower limits, were 51% off on average (2.25 eV, and at worst 101% too high, for Mo in MoSi₂) for 10 cases in TiC, ZrC, NbC, NiAl, MoSi₂, TiSi₂, CoSi₂ and TiN, and 9 were too high. That misses our mark for the values. The other functionals erred alike. The cell's size and the search's limits explain a part. The rest, which wasn't tested, is probably that real samples are off stoichiometry, and diffuse by clusters of defects or along boundaries. So diffusion in a real film may be many decades faster. The barrier wasn't checked apart from the other terms. In tests, a final mesh 1.6 times as dense moved 9 barriers by 0.01 eV on average (0.4% of their size, and 0.03 eV at most), and 21 vacancies' formation energies by 0.03 eV on average (1.4% of their size, and 0.13 eV at most). Cells of twice the size moved 14 barriers by 0.09 eV on average (3.0% of their size, and 0.39 eV at most), and 12 vacancies' formation energies by 0.07 eV on average (2.3% of their size, and 0.29 eV at most). VASP in our DFT code's place moved 7 barriers by 0.01 eV on average (0.3% of their size, and 0.02 eV at most), and 4 vacancies' formation energies by 0.01 eV on average (0.3% of their size, and 0.02 eV at most). The search can miss a lower path or form. Of 53 routes that a test searched again, twice as hard and with other potentials, 4 ended with a saddle or a resting form over 0.1 eV lower, and 2 with one that much higher, by up to 23% of the barrier. Binding energies are less sure in proportion. The denser mesh moved 7 of them by 0.03 eV on average (9% of their size, and 0.06 eV at most), and the larger cells moved 10 by 0.04 eV (10%, and 0.14 eV at most).", "host": {"name": "RhAl", "structure": "CsCl type", "space_group": "Pm-3m (221)", "r²SCAN lattice constants, Å": [2.979, 2.979, 2.979], "r²SCAN bulk modulus, GPa": 213, "supercell": "108 sites, at least 12.64 Å from their images", "formation energy, eV per atom": {"r²SCAN": -1.16, "PBEsol": -1.09, "RPBE": -1.06, "optB86b-vdW": -1.07}, "r²SCAN mean Bader charges, e": {"Rh": -2.15, "Al": 2.15}, "r²SCAN chemical potentials, in eV from the pure elements'": {"Rh-rich (where Al vacancies cost nothing)": {"Rh": -0.2, "Al": -2.13}, "Al-rich (where Rh vacancies cost nothing)": {"Rh": -1.99, "Al": -0.34}}}, "values": {"migration barrier, eV": {"r²SCAN": 2.56, "PBEsol": 2.67, "RPBE": 2.36, "optB86b-vdW": 2.52}, "vacancy's formation energy, eV": {"against pure Al": {"r²SCAN": 2.13, "PBEsol": 2.22, "RPBE": 1.89, "optB86b-vdW": 2.02}, "Rh-rich (where Al vacancies cost nothing)": {"r²SCAN": 0.0, "PBEsol": 0.05, "RPBE": 0.0, "optB86b-vdW": 0.0}, "Al-rich (where Rh vacancies cost nothing)": {"r²SCAN": 1.78, "PBEsol": 1.98, "RPBE": 1.59, "optB86b-vdW": 1.73}}, "activation energy with equilibrium vacancies, eV": {"Rh-rich (where Al vacancies cost nothing)": {"r²SCAN": 2.6, "PBEsol": 2.75, "RPBE": 2.42, "optB86b-vdW": 2.57}, "Al-rich (where Rh vacancies cost nothing)": {"r²SCAN": 4.38, "PBEsol": 4.69, "RPBE": 4.0, "optB86b-vdW": 4.3}}, "binding energy of the lowest pair, eV": {"r²SCAN": -0.05, "PBEsol": -0.04, "RPBE": -0.06, "optB86b-vdW": -0.05}, "activation energy at a fixed concentration of vacancies, eV": {"r²SCAN": 2.6, "PBEsol": 2.71, "RPBE": 2.42, "optB86b-vdW": 2.57}, "r²SCAN binding energy of a pair 5.16 Å apart, eV": -0.05, "the path's highest hop that moves the guest": {"in which": "the guest moves 2.88 Å", "its top over the lowest pair, eV": {"r²SCAN": 2.56, "PBEsol": 2.67, "RPBE": 2.36, "optB86b-vdW": 2.52}}, "directions": "That barrier is for travel in all three dimensions.", "agreement": "r²SCAN, PBEsol, RPBE and optB86b-vdW put the migration barrier from 2.36 to 2.67 eV, a spread of 12% of r²SCAN's value."}, "rates": {"about": "Each is log₁₀ of a rate in s⁻¹, as ν exp(−E/kT) with that functional's energy. ν is 5.1 THz, the frequency in a sine-shaped well of the limiting hop's r²SCAN height, length and mass. That leaves out the entropy and the number of equivalent hops, which can add two or more decades, and an error of 0.1 eV is 0.75 decades at 400 °C.", "one pair's passages over the highest saddle": {"100 °C": {"r²SCAN": -21.8, "PBEsol": -23.3, "RPBE": -19.1, "optB86b-vdW": -21.3}, "400 °C": {"r²SCAN": -6.4, "PBEsol": -7.3, "RPBE": -5.0, "optB86b-vdW": -6.1}, "800 °C": {"r²SCAN": 0.7, "PBEsol": 0.2, "RPBE": 1.6, "optB86b-vdW": 0.9}}}, "the lowest form, in r²SCAN": {"form": "The guest is on a site of Al, 0.02 Å from its centre. Empty site: Al (4.2 Å from the guest).", "guest's nearest atoms' distances, Å": {"Rh": [2.58, 2.58, 2.6, 2.6, 2.6, 2.6, 2.61, 2.61], "Al": [2.95, 2.95, 2.95, 2.95, 2.97, 2.98]}, "guest's Bader charge, e": 0.69, "guest's Bader volume, Å³": 10.1, "guest's moment, μB": 3.3, "relaxation volume, Å³": -5.9, "atoms around the guest (x y z from it, Å)": "Rh 1.48 -1.51 1.48; Rh 1.48 1.51 1.48; Rh -1.52 -1.49 1.49; Rh 1.49 -1.49 -1.52; Rh -1.52 1.49 1.49; Rh 1.49 1.49 -1.52; Rh -1.51 -1.50 -1.51; Rh -1.51 1.50 -1.51; Al 0.00 -2.95 0.00; Al 0.00 2.95 0.00; Al 0.05 0.00 2.95; Al 2.95 0.00 0.05; Al -0.01 0.00 -2.97; Al -2.98 0.00 -0.01"}, "the highest saddle, in r²SCAN": {"on a hop in which": "the guest moves 2.88 Å", "guest's nearest atoms' distances, Å": {"Rh": [2.34, 2.34, 2.35, 2.35]}, "guest's Bader charge, e": 0.76, "guest's Bader volume, Å³": 12.2, "guest's moment, μB": 3.44, "relaxation volume, Å³": 1.5, "atoms around the guest (x y z from it, Å)": "Rh 1.66 0.00 1.64; Rh -1.67 0.00 1.64; Rh 1.65 0.00 -1.67; Rh -1.66 0.00 -1.67; Al 0.00 -1.47 2.93; Al 0.00 1.47 2.93; Al 2.94 -1.47 -0.01; Al 2.94 1.47 -0.01; Al -2.95 1.47 -0.01; Al -2.95 -1.47 -0.01; Al 0.00 1.47 -2.96; Al 0.00 -1.47 -2.96"}, "path": {"about": "Energies here are r²SCAN's with the quicker settings, over form A, which is the lowest with the final ones. These hops can be repeated without end, and each round advances the guest by 1.72 Å along [1 1 -1] on average.", "forms": {"A": {"energy, eV": 0.0, "form": "The guest is on a site of Al, 0.02 Å from its centre. Empty site: Al (4.2 Å from the guest)."}, "B": {"energy, eV": 0.11, "form": "The guest is on a site of Al, 0.05 Å from its centre. Empty site: Al (2.9 Å from the guest)."}}, "hops": [{"from": "A", "to": "B", "in which": "an atom of Al moves 2.86 Å", "top, eV": 2.18}, {"from": "B", "to": "B", "in which": "the guest moves 2.88 Å", "top, eV": 2.58}, {"from": "B", "to": "A", "in which": "an atom of Al moves 2.86 Å", "top, eV": 2.18}]}, "run_times": ["r²SCAN relaxation of the perfect supercell, in our DFT code (108 atoms): 87 s on 16 vCPUs (AMD EPYC).", "r²SCAN single points at the full cutoff, on the fine mesh with a search for lower electronic states, and on the coarse mesh, in our DFT code, 6 runs (107 to 108 atoms): 32 to 50 s each on one H100.", "single points in PBEsol, RPBE, optB86b-vdW, in our DFT code, 4 runs (107 to 108 atoms): 10 to 68 s each on one H100.", "relaxations of a reference crystal or molecule in each functional, in our DFT code, 8 runs (1 to 2 atoms): 6 to 23 s each on 8 vCPUs (AMD EPYC, Intel Xeon).", "a search for forms and paths with the learned potential PET-OMat-S 1.0, which only proposes structures (107 atoms): 591 s on 8 vCPUs (AMD EPYC).", "a stretch of the search for the lowest path, which is many r²SCAN relaxations and elastic bands, in our DFT code (107 atoms): 218 s on one H100.", "a search for single sites' forms with the learned potential PET-OMat-S 1.0, which only proposes structures, 2 runs (107 to 108 atoms): 55 to 154 s each on 4 vCPUs (AMD EPYC, Intel Xeon).", "r²SCAN relaxations of one site, in our DFT code, 2 runs (107 to 108 atoms): 57 to 170 s each on 8 vCPUs (AMD EPYC, AMD EPYC 9755)."]}